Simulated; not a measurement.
{"formula": "Na4SnO4", "space_group": "P-1", "property": "refractive index and optical absorption", "method": {"name": "r²SCAN by independent particles, moved to HSE06's gap, without excitons, local fields, phonons or spin–orbit coupling", "program": "dft", "known_error": "In our tests on 54 crystals with direct gaps over 1.2 eV, it missed the refractive index measured below the gap by 3% on average, while Abbe numbers were about a quarter too high, and absorption near the edge was often only half the measured."}, "notes": ["The onsets share the error of HSE06's gap. In our tests on 31 oxides and halides of Zn, Cd, Ga, In, Ge, Sn or Sb, HSE06's gap was nearly always narrower than the measured one, by 0.55 eV on average.", "The remaining notes are on the crystal's structure and ground state.", "The gap in r²SCAN is typically 20 to 30% too narrow, by our tests."], "values": {"refractive_index_at_long_wavelengths": 1.66, "electronic_permittivity": 2.76, "refractive_index_at_589_nm": 1.7, "refractive_index_at_589_nm_by_polarisation": {"at 28° from a": 1.69, "at 38° from b": 1.69, "at 17° from c": 1.73}, "birefringence_at_long_wavelengths": 0.036, "birefringence_at_589_nm": 0.04, "abbe_number": 21, "onset_of_direct_absorption_at_1_per_μm_eV": 3.8, "onset_above_band_gap_eV": 0.03, "onset_of_direct_absorption_at_10_per_μm_eV": 4.22, "direct_absorption_at_589_nm_per_μm": 0, "efficiency_of_an_ideal_solar_cell_0.5_μm_thick_by_direct_absorption_percent": 0.3}, "structure": {"cell": {"a": 5.859, "b": 5.871, "c": 8.818, "alpha": 82.22, "beta": 71.16, "gamma": 68.53}, "sites": [["Na", "2i", 0.0195, 0.2644, 0.4359], ["Na", "2i", 0.112, 0.7205, 0.1956], ["Na", "2i", 0.255, 0.2433, 0.0076], ["Na", "2i", 0.4379, 0.2485, 0.596], ["Sn", "2i", 0.3405, 0.7212, 0.7648], ["O", "2i", 0.1244, 0.517, 0.8045], ["O", "2i", 0.2012, 0.986, 0.6201], ["O", "2i", 0.3221, 0.4797, 0.372], ["O", "2i", 0.3506, 0.8401, 0.9573]], "relaxed_in": "r²SCAN", "starting_structure": "a measured one from the Crystallography Open Database"}, "ground_state": {"method": "r²SCAN", "program": "dft", "energy_above_hull_meV_per_atom": 26, "magnetic_order": "none"}, "notes_on_the_results": {"notes": ["Every transition is moved up by 1.02 eV, which makes the least direct gap 3.77 eV, as in HSE06. That is also its band gap.", "The transition across r²SCAN's least direct gap, at Γ, is allowed: its Kane energy 2|p|²/m is 1.27 eV, as a mean over polarisations. Another strong transition lies only 0.06 eV higher, and isn't counted.", "The polarisations' onsets lie close together: their spread, from where one reaches 1 per μm to where all do, is 0.07 eV.", "Up to 11 eV, the mean ε₂, smoothed, has peaks of 2.0 at 6.1 eV and 2.3 at 8.8 eV."]}, "run_times": {"this_property": ["HSE06 single point with band energies (18 atoms, 40 k-points, bands at 6 k-points): 24 s on 16 vCPUs (AMD EPYC).", "r²SCAN single point with independent-particle optics, 2 runs (18 atoms, 75 k-points): 11 s (1 k-point for the optics, 30 empty bands) and 2.4 min (57 empty bands) on 16 vCPUs (AMD EPYC).", "Together these used 47 vCPU-minutes."]}}